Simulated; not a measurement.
{"formula": "FePdCl5", "space_group": "C2/c", "property": "effective masses", "method": {"name": "r²SCAN+U+rVV10 without spin–orbit coupling or phonons, as the bare bands' conductivity masses, averaged over each edge's carriers at 300 K", "program": "The DFT code and BoltzTraP2 26.3.1"}, "notes": ["A carrier's mass is the harmonic mean over directions.", "The distance to the next band is the least at one k-point, among the states within 0.1 eV of the edge.", "The moments are held in their order, which a real crystal may have lost at 300 K. Another order, even of nearly the same energy, can halve or double a heavy mass.", "Values are capped at 50 mₑ. A heavier mass is only rough, and the interpolation's noise can make it far too light.", "These masses can depend strongly on the U, and with the same U two codes differed by a quarter in one of our tests. Real carriers in such a crystal may hop as small polarons, which are left out.", "The remaining notes are on the crystal's structure and ground state.", "In our tests on five chlorides and bromides, the gap in r²SCAN with a U was up to 1.5 eV too narrow.", "r²SCAN+U+rVV10 can choose the wrong magnetic order, or give one to a crystal that really has none."], "caution": "Some of these results are doubtful; see the notes after them.", "structure": {"cell": {"a": 8.591, "b": 11.45, "c": 8.282, "beta": 116.08}, "sites": [["Fe", "4e", 0, 0.3959, 0.25], ["Pd", "4a", 0, 0, 0], ["Cl", "4e", 0, 0.9076, 0.25], ["Cl", "8f", 0.0114, 0.2871, 0.4667], ["Cl", "8f", 0.2081, 0.461, 0.8398]], "relaxed_in": "r²SCAN+U+rVV10 (U = 2.5 eV on Fe)", "starting_structure": "a calculated one from the Alexandria database"}, "values": {"electron_mass_mₑ": 1.4, "electron_masses_by_direction_mₑ": {"at 2° from the normal to the bc plane": 0.54, "at 2° from c": 3.3, "along b": "over 50"}, "electron_mass_within_layers_mₑ": 0.94, "electron_density_of_states_mass_mₑ": 3.9, "effective_density_of_conduction_states_at_300_K_per_cm3": 2e+20, "distance_to_the_next_conduction_band_of_its_spin_eV": 0.01, "hole_mass_mₑ": 5.2, "hole_masses_by_direction_mₑ": {"along b": 3.5, "at 7° from [101]": 5.0, "at 10° from [10−1]": 11}, "hole_mass_within_layers_mₑ": 6.9, "hole_density_of_states_mass_mₑ": 4.3, "effective_density_of_valence_states_at_300_K_per_cm3": 2.2e+20, "distance_to_the_next_valence_band_of_its_spin_eV": 0.02}, "ground_state": {"method": "r²SCAN+U+rVV10", "program": "dft", "energy_above_hull_meV_per_atom": 107, "magnetic_order": "antiferromagnetic"}, "notes_on_the_results": {"notes": ["Electrons: 0.54 mₑ at 2° from the normal to the bc plane, 3.31 at 2° from c and 160 along b, with a harmonic mean of 1.40. Within the layers the mass runs from 0.54 mₑ at 2° from the normal to the bc plane to 3.31 at 2° from c, with a harmonic mean of 0.94. Their density-of-states mass, with all bands and valleys, is 3.93 mₑ. At the edge's own wavevector, the next band of its spin lies 0.06 eV higher. Among the states within 0.1 eV of the edge, that vertical distance falls to about 0.01 eV.", "The gap of these bands, 1.01 eV, is well under HSE06's, 2.10, but HSE06 can overstate the gaps of such compounds, so either may be the nearer.", "The magnetic cell is twice as large as the crystal's primitive cell. That folds the bands, so the next band can be the same one, brought from another wavevector."], "on_the_method": {"known_error": "We have no test on magnets or on bands as narrow as its holes', whose masses depend strongly on the functional and the U, and whose real carriers often hop as small polarons."}}, "run_times": {"this_property": ["r²SCAN+U+rVV10 single point with band energies, 7 runs (28 atoms, 64 k-points, spin-polarised): from 55 s (bands at 32 k-points) to 6.5 min (bands at 160 k-points) on 16 vCPUs, summing to 25 min.", "BoltzTraP2, band interpolation and Boltzmann transport (28 atoms, 22 bands, 461 irreducible k-points): 5 s on 4 vCPUs (AMD EPYC).", "Together these used 6.6 vCPU-hours."]}}